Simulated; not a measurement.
{"formula": "ScCo2GaC", "space_group": "Cmcm", "property": "relaxed structure and formation energy", "method": {"name": "r²SCAN", "program": "dft", "known_error": "On magnetic metals in our tests, it missed measured formation enthalpies by 0.08 eV per atom and volumes by 2% on average. Its competing phases and elements may have used any of our builds. Put on one zero, their energies agreed within 0.13 meV per atom in nine of ten, but about one magnetic run in fifty ended in another state."}, "notes": ["A learned potential took the relaxation's first steps, and DFT finished it. No distortion of lower symmetry was looked for, except any that an order of spins or orbitals brings, so the crystal may be unstable against one.", "The hull is built from a list of measured and predicted phases of these elements, in the same method. Most of those were relaxed by a learned potential and then loosely by DFT, which in a few left the potential's cell as it was.", "In our tests the cohesive energies of 22 transition metals missed by 0.4 eV per atom on average, and a compound carries its elements' errors in proportion.", "The states at the Fermi level are averaged over about 0.1 eV.", "Our list of phases has no other structure of this formula, so none was compared.", "r²SCAN puts the magnetic metals Cr, Fe and Co too low in energy beside many of their compounds, so one that has been made can seem unstable, most of all where that element is among its competing phases. In our tests, the formation energies of CoSb, Co₂P, Zr₂Co, HfCo₂, FeGe, FeSi and Cr₃Si lay about 0.1 to 0.2 eV per atom above measured ones, but those of Pt's alloys with Cr or Fe (CrPt₃, FePt, FePt₃ and Fe₃Pt) lay about as far below."], "caution": "Some of these results are doubtful; see the notes after them.", "values": {"formation_energy_eV_per_atom": -0.289, "energy_above_hull_meV_per_atom": 73, "cohesive_energy_eV_per_atom": 5.08, "band_gap_eV": 0.0, "states_at_fermi_level_per_eV_per_atom": 0.59, "unenhanced_sommerfeld_coefficient_mJ_per_K2_per_mol_of_atoms": 1.39, "density_g_per_cm3": 6.44, "volume_Å3_per_atom": 12.6, "magnetic_order": "antiferromagnetic", "kind_of_order_is_decided_in_this_method": false, "net_moment_μB_per_formula_unit": 0.0, "dimensions_of_bonding": 3, "is_polar": false, "nearest_neighbours_Å": {"Co–C": 1.71, "Co–Ga": 2.35, "Sc–C": 2.5}, "neighbours": {"Sc": "4 C at 2.50 Å, 3 Ga (1 at 2.90 and 2 at 2.92 Å), 10 Co (4 at 3.01, 4 at 3.05 and 2 at 3.36 Å) and 4 Sc (2 at 3.50 and 2 at 3.58 Å)", "Co": "1 C at 1.71 Å, 3 Ga at 2.35 Å, 3 Co (1 at 2.59 and 2 at 2.71 Å) and 4 Sc (2 at 3.01 and 2 at 3.05 Å)", "Ga": "6 Co at 2.35 Å and 3 Sc (1 at 2.90 and 2 at 2.92 Å)", "C": "2 Co at 1.71 Å (180° apart) and 4 Sc at 2.50 Å [CCo₂Sc₄ octahedron, uneven bonds]"}, "shortest_distances_of_other_pairs_Å": {"Ga–Ga": 3.58}, "lowest_mixture_of_other_formulas": [{"formula": "Sc3CoC4", "space_group": "Immm", "share_of_atoms": 0.4, "formation_energy_eV_per_atom": -0.535, "structure_is_from": "the Materials Project"}, {"formula": "ScCo6Ga6", "space_group": "Immm", "share_of_atoms": 0.35, "formation_energy_eV_per_atom": -0.296, "structure_is_by_analogy": true}, {"formula": "Co", "share_of_atoms": 0.181}, {"formula": "Sc3CoGa5", "space_group": "P-62m", "share_of_atoms": 0.069, "formation_energy_eV_per_atom": -0.651, "structure_is_by_analogy": true}], "energy_above_that_mixture_meV_per_atom": 73}, "structure": {"cell": {"a": 3.578, "b": 10.407, "c": 6.771}, "sites": [["Sc", "4c", 0, 0.4579, 0.25], ["Co", "8f", 0, 0.1599, 0.0585], ["Ga", "4c", 0, 0.7366, 0.25], ["C", "4a", 0, 0, 0]], "relaxed_in": "r²SCAN", "before_relaxation": {"source": "a calculated one, made by putting other elements into a structure from the Materials Project or the Crystallography Open Database and relaxing it with the learned potential PET-OMat", "space_group": "Cmcm", "cell": {"a": 3.576, "b": 10.546, "c": 6.832}, "sites": [["Sc", "4c", 0, 0.4591, 0.25], ["Co", "8f", 0, 0.1592, 0.0579], ["Ga", "4c", 0, 0.7373, 0.25], ["C", "4a", 0, 0, 0]]}}, "notes_on_the_results": {"notes": ["Through its 4 C, Sc shares edges with 4 Sc, and corners with 4 Sc (Sc–C–Sc 180°). That count leaves out Co and Ga.", "The formation energy is relative to hcp Sc (ferromagnetic in r²SCAN, unlike the real metal; the moments lower that metal by about 40 meV per Sc atom), ferromagnetic fcc Co (lower in r²SCAN than its usual form), α-Ga and graphite.", "The magnetic order is undecided, since the lowest states are too close to rank with confidence. DFT often gives a metal weak moments that the real one lacks, so this one's may not be real."]}, "run_times": {"relaxation_and_ground_state": ["The learned potential PET-OMat, first guess at the structure, which DFT may not use (10 atoms): 6 s on 4 vCPUs (AMD EPYC).", "r²SCAN single point, 9 runs (10 atoms): from 9 s (240 k-points, light settings) to 32 s (240 k-points, spin-polarised, light settings) on 4 vCPUs (AMD EPYC), summing to 2.9 min.", "r²SCAN single point, 11 runs (spin-polarised): from 9 s (10 atoms, 240 k-points, light settings) to 34 s (20 atoms, 144 k-points, light settings) on 16 vCPUs (AMD EPYC), summing to 3.5 min.", "r²SCAN relaxation, 3 runs: from 9 s (10 atoms, 288 k-points, 5 steps) to 47 s (20 atoms, 162 k-points, spin-polarised, 7 steps) on 16 vCPUs (AMD EPYC), summing to 68 s.", "r²SCAN single point with band energies (20 atoms, 400 k-points, bands at 179 k-points, spin-polarised): 80 s on 16 vCPUs (AMD EPYC).", "Together these used 1.8 vCPU-hours."]}}